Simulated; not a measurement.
{"formula": "Na4SeS", "space_group": "P4/mmm", "property": "effective masses", "method": {"name": "r²SCAN without spin–orbit coupling or phonons, as the bare bands' conductivity masses, averaged over each edge's carriers at 300 K", "program": "The DFT code and BoltzTraP2 26.3.1", "known_error": "In our tests against HSE06 with spin–orbit coupling, r²SCAN's mean masses were 8% off for the electrons of 12 semiconductors and 13% off for the holes of nine, which were mostly too light."}, "notes": ["A carrier's mass is the harmonic mean over directions.", "The distance to the next band is the least at one k-point, among the states within 0.1 eV of the edge.", "Spin–orbit coupling splits a degenerate valence top, and can make the holes' density-of-states mass lighter.", "The remaining notes are on the crystal's structure and ground state.", "The gap in r²SCAN is typically 20 to 30% too narrow, by our tests."], "values": {"electron_mass_mₑ": 0.3, "electron_masses_by_direction_mₑ": {"in the ab plane": 0.3, "along c": 0.29}, "electron_density_of_states_mass_mₑ": 0.29, "effective_density_of_conduction_states_at_300_K_per_cm3": 3.9e+18, "conduction_bottom_at": "Γ", "distance_to_the_next_conduction_band_eV": 1.13, "hole_mass_mₑ": 2.6, "hole_masses_by_direction_mₑ": {"in the ab plane": 2.1, "along c": 5.1}, "hole_density_of_states_mass_mₑ": 11, "effective_density_of_valence_states_at_300_K_per_cm3": 8.6e+20, "valence_top_at": "Γ", "distance_to_the_next_valence_band_eV": 0.0}, "structure": {"cell": {"a": 4.698, "c": 6.656}, "sites": [["Na", "4i", 0, 0.5, 0.257], ["Se", "1a", 0, 0, 0], ["S", "1d", 0.5, 0.5, 0.5]], "relaxed_in": "r²SCAN", "starting_structure": "a calculated one from the Materials Project"}, "ground_state": {"method": "r²SCAN", "program": "dft", "energy_above_hull_meV_per_atom": 4, "magnetic_order": "none"}, "notes_on_the_results": {"notes": ["Two bands meet at the valence top, to within 5 meV."]}, "run_times": {"this_property": ["r²SCAN single point with band energies, 5 runs (6 atoms, 64 k-points): from 5 s (bands at 1 k-point) to 18 s (bands at 209 k-points) on 4 vCPUs (Intel Xeon), summing to 50 s.", "r²SCAN single point with band energies, 2 runs (6 atoms, 64 k-points, bands at 320 k-points): 5 to 7 s each on 16 vCPUs.", "BoltzTraP2, band interpolation and Boltzmann transport (6 atoms, 6 bands, 537 irreducible k-points): 23 s on 4 vCPUs (AMD EPYC).", "Together these used 8.1 vCPU-minutes."]}}